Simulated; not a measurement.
{"what": "Modifying a surface, as before an etch: N replaced by 3 Cl, on a rearranged form of bare β-Si₃N₄(0001)", "coverage": "4 exchanges in the cell, which is 2.7 per nm², or 4/3 for each (1×1) cell of the unreconstructed face", "series": "The coverage changes, through 1, 2, 3, 4 and 6 in the cell.", "method": "Plane-wave PAW DFT in our DFT code, with a smooth cutoff centred on 570 eV, a Γ-centred 2×2 mesh, a dipole correction, and Gaussian smearing of 0.02 eV, extrapolated to zero. Slabs and gases were relaxed in r²SCAN+rVV10. RPBE, rev-vdW-DF2 and HSE06 are single points on the r²SCAN+rVV10 structures and lattice, and of those only rev-vdW-DF2 has dispersion. The cell keeps the untreated lattice, so a modified layer can be strained. Energies have no zero-point, thermal or spin–orbit terms, and none is a barrier. Each slab's energy had a search for lower electronic states, spin-polarised ones included (a lighter one in HSE06). Each gas is the lowest of a few shapes, in each functional's own lowest spin, which needn't be the measured ground state.", "starting_surface": "H₁₈N₆₀Si₄₅, over 149.9 Å². The slab was cut from the bulk crystal, with five atomic planes. Its lowest layers are held at the bulk's places, and their cut bonds are capped with H. Its top was annealed with the learned potential PET-MAD-S 1.6, and r²SCAN+rVV10 then chose among several forms. This is the cleaved face, whose threefold Si and twofold N atoms have states in the gap. The crystal's own narrow channels run straight through the slab, to its held back. All that, and any count in its name, describes the surface as it was first made. A further search with nothing added, on learned potentials and then in DFT, found a rearranged form, which is the start here. Its energy against the first, in eV a cell, is -1.51 in r²SCAN+rVV10, -1.93 in RPBE and -1.71 in rev-vdW-DF2. Back bonds broken: 3 Si–N. New ones: 9 Si–N. Pairs of tetrahedra that share an edge, which may be unusually reactive: 9, against 0 at first. Atoms other than H, N, O, S and halogens that lie over 1.2 Å from the first places that they best match: 3 Si (up to 2.2 Å). A real surface needn't have this form.", "search": "Basin hopping with short anneals, on the learned potentials PET-MAD-XS and PET-MAD-S (1.6), which have no spin, tried 10,820 structures, with the added atoms on the surface, in its bonds and beneath it. From the lowest, 200 more were tried on another learned potential. The lowest from a search that began on the surface as it was first made was a start and a candidate too. The lowest structures at a neighbouring coverage (after a further search) and with other added elements were also tried here, first on a learned potential. The surface's own atoms could move, but none was added or lost beyond the exchange, which fixes only the net composition. A structure didn't count if a molecule had come off, if two like added atoms had bonded, if one lay among the held atoms, or if it stood over 6 Å above the starting top. DFT calculated 19 of them and relaxed 7, with PET-MAD-S choosing the optimiser's steps. The lowest in this cell needn't be the real surface's form, nor one that it can reach.", "known_errors": "This surface's values haven't been checked against measurements. On elemental metals, r²SCAN+rVV10 overbound 14 measured adatoms by a mean 12% of their bonds (0.41 eV), and RPBE erred by 5%. Against nine measured enthalpies of reactions among main-group gases, the bare electronic energies were off by a mean 2% (0.16 eV) in r²SCAN+rVV10, 8% in RPBE, 5% in rev-vdW-DF2 and 2% in HSE06. Against four of tungsten's fluorides, which also lack spin–orbit coupling, r²SCAN+rVV10 overbound by a mean 7% (0.9 eV). Removal energies haven't been checked against measurements, and aren't etch rates. They can jump by several eV between coverages, with how well the hole heals. Of about 1,600 whose remaining atoms another calculation also reached, a fifth were over 10% lower with the rest in its lowest known form. RPBE's removal energies can be far below the others'. In one test each on Si, TiN and HfO₂, relaxing the slabs in RPBE at its own volume raised them by 1, 5 and 19% (up to 0.65 eV), which closed under a fifth of that difference. A second search, twice as hard and from another seed, ended over 0.05 eV a cell above or below the first in 3 of 78 plain overlayers, and in 33 of 76 rebuilt layers. Those 33 differed by a median 3% of the mean reaction energy (0.04 eV), and four by over 10%. On the same structures and one k-point, VASP differed from our DFT code by a mean 0.7% in both 173 reaction energies (0.01 eV) and 100 removal energies (0.03 eV). Lower structures can still have been missed. A rebuilt layer's shift of levels depends on the structure that its search ended in, which all the methods share. In 76 such layers a second search moved it by a mean 22% (0.24 eV) in r²SCAN+rVV10, and by up to 2 eV, with a change of sign. It moved 78 plain overlayers' shifts by a mean 4%, and seven of those by 0.05 to 0.5 eV.", "lowest_structure_in_r²SCAN+rVV10": "Back bonds broken in the cell, besides those of the atoms that were exchanged: 3. Added atoms that lie beneath a neighbour: 0. Atoms other than H, N, O, S and halogens that lie over 1.2 Å from the starting places that they best match: 7 Si (up to 2.4 Å; 1 lifted by over 1.5 Å, and at most 1.8). New bonds among the surface's own atoms: 2 Si–N. These changes count from the rearranged start. Of the back bonds of the surface as it was first made it breaks fewer (1), so some may only undo that rearrangement.", "reaction_energies_eV (negative is downhill)": [{"reaction": "N(surface) + 3 HCl(g) → 3 Cl(surface) + NH₃(g)", "mean_from_the_starting_surface": {"r²SCAN+rVV10": -5.39, "RPBE": -4.07, "rev-vdW-DF2": -4.88, "HSE06": -4.95}, "methods_on_its_sign": "they agree", "mean_from_3_to_4_in_the_cell": {"r²SCAN+rVV10": 1.25, "RPBE": 2.25, "rev-vdW-DF2": 1.39, "HSE06": 1.79}}, {"reaction": "N(surface) + 3/2 Cl₂(g) → 3 Cl(surface) + 1/2 N₂(g)", "mean_from_the_starting_surface": {"r²SCAN+rVV10": -7.27, "RPBE": -5.99, "rev-vdW-DF2": -6.62, "HSE06": -6.77}, "methods_on_its_sign": "they agree"}], "taking_off_an_atom": {"about": "The energy to take one atom of the surface into the gas, alone or with ligands from within 5 Å. PET-MAD-S ranked up to 12 unlike atoms that have enough within that reach, mostly with only their own and the nearest others, and DFT relaxed what the easiest of those left behind. That had no further search, so each value is an upper bound on its reaction's energy in this cell. A lone atom was taken from a modified site. Bonds and moves are net changes, since a like atom can drop into the hole. Only these products were tried.", "from_this_surface": [{"leaves_as": "SiCl₄(g)", "its_unpaired_electrons_in_r²SCAN+rVV10": 0, "energy_eV": {"r²SCAN+rVV10": 3.63, "RPBE": 1.59, "rev-vdW-DF2": 3.3, "HSE06": 2.74}, "methods_on_the_sign": "they agree", "bonds_cut": {"Si–N": 1, "Si–Cl": 1}, "its_ligands": "It had 3 of its 4 ligands, and took 1 from other atoms.", "atoms_tried": 11, "largest_move_of_the_rest_Å": 0.35}]}, "the_modified_layer": {"about": "All in r²SCAN+rVV10, as means over each group. For the surface's own atoms, two numbers are the values before and after the modification. Bonds are judged by distance. A back bond joins two of the starting surface's atoms, other than H and terminal groups, and counts as broken once it's 25% longer or another atom has gone into it. ICOHP (more negative for a stronger covalent bond, and not a bond energy) and the bond order ICOBI come from our DFT code's own, still provisional projection, and compare only between bonds of the same elements. Bader's charges are left out where their basins are in doubt. Löwdin's depend on the projection, and show only trends.", "added_atoms": [{"atoms": "11 Cl, bonded to 1 Si", "height_over_those_Å": 1.42, "Bader_charge_e": -0.77, "Löwdin_charge_e": -0.2, "Cl–Si": {"length_Å": 2.025, "range_Å": [2.0, 2.07], "ICOHP_eV": -7.94, "ICOBI": 0.9}}, {"atoms": "1 Cl, bonded to 2 Si", "height_over_those_Å": 1.03, "Bader_charge_e": -0.79, "Löwdin_charge_e": 0.02, "Cl–Si": {"length_Å": 2.183, "range_Å": [2.14, 2.23], "ICOHP_eV": -5.15, "ICOBI": 0.59}}], "lowest_and_highest_added_atom_over_the_starting_top_Å": [-0.23, 2.64], "mean_distance_to_the_nearest_like_added_atom_Å": {"Cl": 3.17}, "the_surface's_atoms": [{"atoms": "8 Si, bonded to 1 Cl of the added atoms", "rise_Å": 0.19, "Bader_charge_e": [3.1, 3.17], "change_of_Löwdin_charge_e": -0.06, "back_bonds_an_atom": {"before": 3.8, "kept": 2.8, "broken": 0.2, "lost_in_the_exchange": 0.8, "new": {"N": 0.2}}, "kept_back_bonds": {"to": "N", "length_Å": [1.772, 1.722], "ICOHP_eV": [-7.54, -7.95], "ICOBI": [0.778, 0.796]}}, {"atoms": "1 Si, bonded to 2 Cl of the added atoms", "rise_Å": 0.19, "Bader_charge_e": [3.05, 3.11], "change_of_Löwdin_charge_e": -0.15, "back_bonds_an_atom": {"before": 3.0, "kept": 2.0, "lost_in_the_exchange": 1.0}, "kept_back_bonds": {"to": "N", "length_Å": [1.731, 1.684], "ICOHP_eV": [-8.26, -8.64], "ICOBI": [0.851, 0.891]}}, {"atoms": "1 lifted Si, bonded to 3 Cl of the added atoms", "rise_Å": 1.82, "Bader_charge_e": [3.14, 3.06], "change_of_Löwdin_charge_e": -0.27, "back_bonds_an_atom": {"before": 4.0, "kept": 1.0, "broken": 1.0, "lost_in_the_exchange": 2.0}, "kept_back_bonds": {"to": "N", "length_Å": [1.881, 1.746], "ICOHP_eV": [-5.83, -7.71], "ICOBI": [0.63, 0.836]}}], "broken_back_bonds_in_the_cell": 3}, "levels_eV": {"about": "The edges are the highest filled and lowest empty levels on the mesh, from the vacuum over the top face. The whole slab's are often states of its untreated back, so the upper half's take only levels with a third or more of their weight above about the starting slab's middle, and can jump by 1 eV or more as a level crosses that share. They are a thin slab's, which may be surface states, and aren't the bulk's ionisation energy or electron affinity.", "edges": {"r²SCAN+rVV10": {"before": {"whole_slab": [-6.38, -3.11], "upper_half": [-6.38, -3.11]}, "after": {"whole_slab": [-6.3, -2.39], "upper_half": [-6.3, -2.39]}}, "HSE06": {"before": {"whole_slab": [-6.97, -2.82], "upper_half": [-6.97, -2.82]}, "after": {"whole_slab": [-6.9, -2.26], "upper_half": [-6.9, -2.13]}}}, "rise_of_the_vacuum_level_over_the_held_atoms'_potential": {"r²SCAN+rVV10": 0.12, "RPBE": 0.13, "rev-vdW-DF2": 0.07, "HSE06": 0.15}}, "other_structures": {"others_that_r²SCAN+rVV10_relaxed_to_within_0.01_to_0.2_eV_a_cell": 3}, "structure": {"about": "Relaxed in r²SCAN+rVV10, in Cartesian Å, and without its 60 deepest atoms.", "cell": [[13.158, 0.0, 0.0], [-6.579, 11.395, 0.0], [0.0, 0.0, 27.0]], "added": ["Cl 3.34 6.93 12.13", "Cl 0.26 7.64 11.70", "Cl 2.08 1.66 10.79", "Cl 8.73 5.58 10.72", "Cl 7.16 0.99 10.70", "Cl 10.48 1.04 10.69", "Cl 6.99 8.57 10.68", "Cl 3.82 4.37 10.65", "Cl -2.95 8.51 10.59", "Cl 0.40 4.49 10.58", "Cl 2.68 9.54 10.55", "Cl -0.25 9.57 9.26"], "others": ["Si 2.08 7.63 10.70", "N 1.83 6.85 9.16", "Si 0.45 5.82 9.05", "Si -1.80 8.00 9.03", "Si 1.23 1.18 9.02", "Si 7.83 4.96 9.01", "Si 11.45 0.50 8.99", "Si 6.94 9.69 8.98", "Si 7.01 2.05 8.98", "Si 4.92 4.23 8.98", "N -1.22 6.44 8.92", "N 6.21 5.42 8.92", "N -0.38 1.66 8.88", "N 5.29 10.27 8.88", "N 8.20 3.25 8.87", "N -5.00 10.85 8.87", "N 5.36 2.61 8.87", "N 4.37 7.57 7.80", "N -2.18 3.81 7.73", "N 4.33 0.02 7.70", "Si 2.61 7.51 7.63", "Si 5.39 6.20 7.56", "N 2.08 1.49 7.54", "Si 5.00 9.17 7.54", "N 8.69 5.27 7.53", "Si -1.47 5.38 7.53", "Si 9.25 3.60 7.53", "Si -1.18 2.40 7.53", "Si -3.97 11.23 7.52", "N -2.22 8.66 7.52", "N 0.24 5.07 7.52", "N 4.27 4.86 7.51", "N 6.75 8.82 7.51", "N 10.80 1.11 7.51", "Si 5.10 1.58 7.51", "N 6.80 1.17 7.50", "N 2.17 9.07 7.49", "Si -1.23 10.08 7.42", "N 2.19 6.59 6.15", "Si 1.58 9.78 6.15", "N 6.37 6.19 6.11", "Si 8.10 6.03 6.11", "Si 7.72 8.95 6.11", "N -1.96 6.22 6.11", "Si 1.52 2.24 6.10", "N -0.21 2.40 6.10", "N -4.41 10.37 6.10", "N 8.75 2.78 6.10", "Si 1.19 5.19 6.10", "N -4.38 7.60 6.10", "Si 3.88 4.01 6.09", "Si 10.45 0.20 6.09", "N 4.60 2.42 6.09", "N -0.20 10.00 6.09", "N 4.64 10.04 6.09", "Si 7.76 1.33 6.09", "Si -2.69 7.79 6.09", "N 2.19 3.80 6.05", "N 2.20 11.38 6.03"]}, "beyond_DFT": {"method": "The RPA is exact exchange and the random-phase approximation's correlation on PBEsol's orbitals, in our DFT code, as single points without spin on the r²SCAN+rVV10 structures, and rSE adds renormalised single excitations. The slabs have one shifted k-point, or 2×2 where that needed a large correction, and 10 Å or more of vacuum, and the response a cutoff of 200 eV, with our DFT code's own corrections for the mesh and that cutoff. A 2×2 mesh moved three such energies by at most 2%, and six with large corrections by 1 to 22% (about 0.02 eV at most). 400 eV moved three on Si(100) by about 1%. These values haven't been checked against measurements.", "k_mesh": "1×1", "reaction": "N(surface) + 3 HCl(g) → 3 Cl(surface) + NH₃(g)", "mean_from_the_starting_surface_eV": {"RPA": -5.07, "RPA+rSE": -5.04}}, "run_times": ["r²SCAN+rVV10 relaxation of the starting surface in our DFT code, with other functionals' single points, 2 runs (123 atoms): 472 to 1,099 s each on 16 vCPUs (AMD EPYC, Intel Xeon).", "r²SCAN+rVV10 relaxations of a gas in our DFT code, with other functionals' single points, 5 runs (2 to 5 atoms): 56 to 291 s each on 8 vCPUs (AMD EPYC).", "relaxations with the treatment undone, on the learned potential PET-MAD-S (1.6): 225 s on 16 vCPUs (AMD EPYC).", "HSE06 single points in our DFT code, from r²SCAN+rVV10's states, 2 runs (123 to 131 atoms): 32 to 73 s each on one H100.", "basin hopping on the learned potentials PET-MAD-XS and PET-MAD-S (1.6), 4 runs (131 atoms): 2,772 to 4,093 s each on 16 vCPUs (AMD EPYC, Intel Xeon).", "random changes to structures, with no calculation: 13 s on 4 vCPUs (Intel Xeon).", "relaxations with a learned potential, and not DFT, 4 runs (131 atoms): 1 to 26 s each on one shared H100.", "r²SCAN+rVV10 relaxations of a coverage's candidates in our DFT code, with other functionals' single points (131 atoms): 3,329 s on 16 vCPUs (Intel Xeon).", "r²SCAN+rVV10 relaxations of the surfaces that products leave behind, in our DFT code, with other functionals' single points (126 atoms): 675 s on 16 vCPUs (AMD EPYC).", "the RPA on PBEsol's orbitals, in our DFT code, 3 runs (2 to 131 atoms): 12 to 77 s each on one H100.", "the RPA on PBEsol's orbitals, in our DFT code (4 atoms): 11 s on one H200."]}